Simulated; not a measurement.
{"series": "β-Hydride elimination from Et in MEtCl3, in the gas", "what_changes": "the central atom, M", "about": "These values are gathered from the members' own records, and the series may have further members that aren't given here. A pair of members is compared in the methods that have both. The methods disagree on it if two put it in opposite orders, each by more than any stated margin, and it's otherwise too close to tell if one is within that margin. Signs are counted likewise. A percentage is null where the mean size is within the margin. Agreement between methods doesn't show that they're right.", "quantities": [{"quantity": "the reaction's enthalpy at 298 K, in kJ/mol", "methods_and_checks": ["Single points, in Gaussian bases, on PBE0-D3(BJ) structures, with shared vibrational and spin–orbit terms. CCSD(T) is in a triple-zeta basis, with MP2's correction to quadruple zeta. A member may never have been made. The check that follows covers only the members that are marked as within it. On 16 measured enthalpies of reductive elimination (of H2, CH4, SiH4 or a halogen, mostly from groups 13 and 14), ωB97M-V is off by a mean of 11 kJ/mol (3.7%), and passes the marks that were set beforehand."], "members": [{"member": "TiEtCl3", "ωB97M-V": 146.1, "PBE0-D3(BJ)": 165.2, "r²SCAN-D4": 161.0, "ωB97M(2)": 151.6, "CCSD(T)": 149.3}, {"member": "ZrEtCl3", "ωB97M-V": 137.3, "PBE0-D3(BJ)": 155.5, "r²SCAN-D4": 150.2, "ωB97M(2)": 141.0, "CCSD(T)": 136.3}, {"member": "HfEtCl3", "ωB97M-V": 135.9, "PBE0-D3(BJ)": 152.8, "r²SCAN-D4": 148.0, "ωB97M(2)": 141.1, "CCSD(T)": 134.2}, {"member": "SiEtCl3", "ωB97M-V": 150.1, "PBE0-D3(BJ)": 163.2, "r²SCAN-D4": 154.4, "ωB97M(2)": 150.2, "CCSD(T)": 142.8}, {"member": "GeEtCl3", "ωB97M-V": 143.1, "PBE0-D3(BJ)": 156.8, "r²SCAN-D4": 148.9, "ωB97M(2)": 145.6, "CCSD(T)": 141.1}, {"member": "SnEtCl3", "ωB97M-V": 132.1, "PBE0-D3(BJ)": 147.1, "r²SCAN-D4": 139.4, "ωB97M(2)": 135.5, "CCSD(T)": 132.3}], "agreement": {"margin": 4.0, "all methods": {"on_each_member's_sign": {"agree": 6, "disagree": 0}, "on_each_pair's_order": {"agree": 7, "disagree": 0, "too_close_to_tell": 8}}, "PBE0-D3(BJ) against ωB97M-V": {"on_each_member's_sign": {"agree": 6, "disagree": 0}, "on_each_pair's_order": {"agree": 9, "disagree": 0, "too_close_to_tell": 6}, "mean_difference": 16.0, "mean_absolute_difference_as_percent_of_the_mean_size": 11.4, "mean_absolute_difference_in_changes_between_members_as_percent_of_their_mean_size": 35.9}, "r²SCAN-D4 against ωB97M-V": {"on_each_member's_sign": {"agree": 6, "disagree": 0}, "on_each_pair's_order": {"agree": 9, "disagree": 0, "too_close_to_tell": 6}, "mean_difference": 9.55, "mean_absolute_difference_as_percent_of_the_mean_size": 6.8, "mean_absolute_difference_in_changes_between_members_as_percent_of_their_mean_size": 62.6}, "ωB97M(2) against ωB97M-V": {"on_each_member's_sign": {"agree": 6, "disagree": 0}, "on_each_pair's_order": {"agree": 11, "disagree": 0, "too_close_to_tell": 4}, "mean_difference": 3.4, "mean_absolute_difference_as_percent_of_the_mean_size": 2.4, "mean_absolute_difference_in_changes_between_members_as_percent_of_their_mean_size": 28.0}, "CCSD(T) against ωB97M-V": {"on_each_member's_sign": {"agree": 6, "disagree": 0}, "on_each_pair's_order": {"agree": 9, "disagree": 0, "too_close_to_tell": 6}, "mean_difference": -1.43, "mean_absolute_difference_as_percent_of_the_mean_size": 1.8, "mean_absolute_difference_in_changes_between_members_as_percent_of_their_mean_size": 47.3}}}, {"quantity": "the saddle point's enthalpy over the separate reactants at 298 K, in kJ/mol", "methods_and_checks": ["Single points, in Gaussian bases, on PBE0-D3(BJ) structures, with shared vibrational and spin–orbit terms. CCSD(T) is in a triple-zeta basis, with MP2's correction to quadruple zeta. A member may never have been made. The check that follows covers only the members that are marked as within it. A check on 9 measured activation energies (of β-hydride elimination from alkyls of B, Al and Ga, and of the decay of SiH4, Si2H6 and GeH4) missed its marks, as only 5 gave a saddle in PBE0. With ωB97M-V added for such saddles, 9 of the same cases give one, and ωB97M-V is off by a mean of 10 kJ/mol (6.3%), and most on Si2H6, whose saddle lies under its products. Its changes between like molecules are 83% off, and too few are clear for a verdict."], "members": [{"member": "TiEtCl3", "note": "In enthalpy the saddle lies below the separate products, so parting those takes more than this barrier.", "ωB97M-V": 138.6, "PBE0-D3(BJ)": 145.5, "r²SCAN-D4": 143.4, "ωB97M(2)": 140.2, "CCSD(T)": 138.5}, {"member": "ZrEtCl3", "note": "In enthalpy the saddle lies below the separate products, so parting those takes more than this barrier.", "ωB97M-V": 117.4, "PBE0-D3(BJ)": 124.2, "r²SCAN-D4": 119.7, "ωB97M(2)": 120.5, "CCSD(T)": 118.6}, {"member": "HfEtCl3", "note": "In enthalpy the saddle lies below the separate products, so parting those takes more than this barrier.", "ωB97M-V": 128.0, "PBE0-D3(BJ)": 131.9, "r²SCAN-D4": 127.9, "ωB97M(2)": 130.0, "CCSD(T)": 129.8}, {"member": "SiEtCl3", "ωB97M-V": 351.5, "PBE0-D3(BJ)": 343.3, "r²SCAN-D4": 335.8, "ωB97M(2)": 359.0, "CCSD(T)": 357.0}, {"member": "GeEtCl3", "ωB97M-V": 360.7, "PBE0-D3(BJ)": 355.0, "r²SCAN-D4": 345.8, "ωB97M(2)": 368.3, "CCSD(T)": 366.9}, {"member": "SnEtCl3", "ωB97M-V": 313.0, "PBE0-D3(BJ)": 309.3, "r²SCAN-D4": 297.5, "ωB97M(2)": 318.2, "CCSD(T)": 317.9}], "agreement": {"margin": 4.0, "all methods": {"on_each_member's_sign": {"agree": 6, "disagree": 0}, "on_each_pair's_order": {"agree": 15, "disagree": 0}}, "PBE0-D3(BJ) against ωB97M-V": {"on_each_member's_sign": {"agree": 6, "disagree": 0}, "on_each_pair's_order": {"agree": 15, "disagree": 0}, "mean_difference": 0.0, "mean_absolute_difference_as_percent_of_the_mean_size": 2.5, "mean_absolute_difference_in_changes_between_members_as_percent_of_their_mean_size": 5.9}, "r²SCAN-D4 against ωB97M-V": {"on_each_member's_sign": {"agree": 6, "disagree": 0}, "on_each_pair's_order": {"agree": 15, "disagree": 0}, "mean_difference": -6.52, "mean_absolute_difference_as_percent_of_the_mean_size": 3.8, "mean_absolute_difference_in_changes_between_members_as_percent_of_their_mean_size": 8.3}, "ωB97M(2) against ωB97M-V": {"on_each_member's_sign": {"agree": 6, "disagree": 0}, "on_each_pair's_order": {"agree": 15, "disagree": 0}, "mean_difference": 4.5, "mean_absolute_difference_as_percent_of_the_mean_size": 1.9, "mean_absolute_difference_in_changes_between_members_as_percent_of_their_mean_size": 2.4}, "CCSD(T) against ωB97M-V": {"on_each_member's_sign": {"agree": 6, "disagree": 0}, "on_each_pair's_order": {"agree": 15, "disagree": 0}, "mean_difference": 3.25, "mean_absolute_difference_as_percent_of_the_mean_size": 1.4, "mean_absolute_difference_in_changes_between_members_as_percent_of_their_mean_size": 2.3}}}]}